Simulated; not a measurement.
{"material": "amorphous SiO₂/largely crystalline HfO₂ with an oxide layer of 50% C and 50% Sr", "family": "dipole layers between amorphous silica and largely crystalline hafnia", "design": {"dopant": "C", "codopant": "Sr", "share": 50}, "added_cations_1e14_per_cm2": {"C": 3.63, "Sr": 3.63}, "method": "Learned potentials made this structure. NEP89 quenched the two films, and PET-MAD relaxed them, and then, with every mass set to 25 u, melted the middle of the stack at 5000 K, held it at 3200 K for 4.5 ps, cooled it to 1400 K in 9 ps and then to 100 K, and relaxed it. r²SCAN at 500 eV (PAW, Γ point, dipole correction) then relaxed it for up to 12 steps, towards 0.12 eV/Å. Atoms tagged 0 stayed where the potentials put them, and those tagged 2 moved as one body. The undoped stacks' and crystalline oxides' values were calculated beforehand in the DFT code, with the same PAW files. A threshold shift is the vacuum step of a blank, which is the same stack with a layer of HfO₂, less this stack's. In trials with C alone, no chain of bonds joined the silica to the hafnia in 12 of 16 cells. The shift of such a cell is that of two separate faces with the oxide between them, and not of a bonded gate stack. About half of the carbon was free CO₂.", "check_against_measurements": "This method missed its check: for six elements, differences between mean shifts were 0.32 V off, where 0.25 was allowed and predicting no change gives 0.44. That supports a large change's direction, and not its size. The other quantities are unchecked. No measured shift was compared for C. Measured with Sr alone, in other stacks: the most negative of five caps of unknown dose (Kirsch et al., Applied Physics Letters, 2008), whose shifts were 0.25 to 0.6 V in size (Sivasubramani et al., VLSI Symposium 2007).", "limits": "There is no silicon channel, gate metal or fixed charge, and the layer was put at the interface by hand. The potentials have no explicit long-range electrostatics. PET-MAD's energies favour large dipoles more than r²SCAN's do, so it probably exaggerates differences between layers. The slab's free faces can set its gap. The melt's height is fixed by an assumed volume for each oxide, which the added thickness mostly repeats.", "note": "This is one small glass. Its step scatters from glass to glass by 0.6 to 1.2 V, depending on the layer, so only the mean of many is a prediction. A state's shares are as the DFT code divides it among the atoms, and another division would give other shares.", "zero_of_the_shifts": "The blank only adds HfO₂ to HfO₂, which should shift nothing, yet its vacuum step lies 0.26 ± 0.05 V from that of the stack with no layer, for an unknown cause. So the zero of these shifts is unsure by about that much, and those from the blank were mostly more negative than the measured ones.", "threshold_shift_of_all_cells_V": {"mean": -0.908, "standard_error": 0.102, "cells": 125, "mean_from_the_stack_with_no_layer": -0.639}, "r2SCAN": {"vacuum_step_hafnia_less_silica_eV": -1.844, "slab_gap_eV": 3.562, "highest_filled_state_shares": {"Si": 0.05, "O": 0.93, "Hf": 0.0, "Sr": 0.01, "C": 0.0}, "lowest_empty_state_shares": {"Si": 0.0, "O": 0.4, "Hf": 0.6, "Sr": 0.0, "C": 0.0}, "threshold_shift_V": 0.336, "largest_force_left_eV_per_angstrom": 0.293, "dopants": {"C": {"effective_coordination_number": 2.69, "oxygen_bond_angstrom": 1.25, "share_of_its_oxygens_on_Si": 0.18, "share_of_its_oxygens_on_Hf": 0.36}, "Sr": {"effective_coordination_number": 4.83, "oxygen_bond_angstrom": 2.498, "share_of_its_oxygens_on_Si": 0.5, "share_of_its_oxygens_on_Hf": 0.44}}, "Si_O_Si_bridges": 44, "oxygens_on_one_Si": 8, "O_O_bonds": 0}, "structure_from_the_learned_potentials": {"cell_angstrom": [10.5, 10.5, 30.0], "elements": "Si O O O O O O Si O Si O O Si O Si Si O O O O O O O Si O Si Si Si O Si O O Si O Si O O O Si Si O O O O O O Si Si O O O O O O Si Si O O O O O Si Si O O O O Si O Si O Si O Hf Hf O Hf Hf Hf O O Hf Hf O O Hf Hf O Hf O O O O O O O Hf O Hf Hf O O O Hf O O O O O O Hf O O Hf O O O Hf O O O Hf O O O Hf O Hf O O O O O O O Hf Hf O Hf Hf O O O O O Sr Sr O Sr O O O O O C O O O Sr C C O C O", "tags": "00010101010100010110011010101001110000010110100111100011001011001011111012222121222122121121212221111221221122111111122222211221112121211221211111111111111111111111", "positions_angstrom": [[4.192, 7.309, 6.407], [10.113, 2.678, 7.083], [5.676, 0.878, 5.285], [4.338, 4.474, 12.186], [7.445, 2.252, 6.79], [4.207, 7.003, 12.286], [2.158, 2.069, 6.561], [6.024, 9.432, 11.316], [2.629, 6.923, 6.179], [0.678, 3.254, 13.495], [1.363, 6.406, 8.507], [10.433, 1.968, 12.865], [7.486, 5.762, 8.741], [6.693, 7.176, 8.628], [5.198, 10.013, 6.104], [8.147, 0.34, 9.907], [8.448, 8.192, 6.54], [7.581, 5.228, 10.214], [8.709, 6.378, 13.158], [10.499, 6.681, 6.14], [5.989, 3.708, 5.417], [3.218, 2.505, 11.0], [2.305, 5.558, 10.858], [3.377, 1.341, 7.357], [1.649, 8.052, 10.72], [1.363, 6.176, 6.879], [0.045, 0.813, 11.728], [5.959, 2.256, 6.167], [4.8, 9.733, 12.389], [1.162, 3.162, 7.243], [6.44, 9.789, 7.125], [5.054, 8.049, 14.514], [1.228, 6.557, 10.112], [9.111, 0.345, 11.207], [8.837, 1.728, 7.387], [5.156, 6.067, 6.047], [8.263, 9.516, 8.943], [6.666, 4.734, 7.787], [5.213, 7.354, 9.245], [10.08, 6.113, 12.46], [4.788, 8.552, 5.5], [4.662, 2.18, 13.43], [4.757, 6.0, 10.036], [4.737, 2.256, 7.267], [6.662, 0.275, 10.598], [1.644, 3.34, 8.798], [6.424, 5.077, 6.193], [4.911, 1.381, 14.839], [5.005, 2.197, 16.244], [2.282, 3.166, 13.351], [0.185, 4.663, 12.942], [8.926, 6.031, 8.057], [8.643, 1.626, 8.995], [3.774, 10.405, 6.773], [3.633, 3.019, 12.48], [4.269, 8.405, 13.199], [4.245, 7.67, 8.004], [7.83, 5.786, 5.692], [5.187, 8.65, 10.159], [1.404, 4.589, 6.556], [0.605, 7.315, 13.026], [1.413, 8.529, 12.267], [8.938, 6.659, 6.547], [8.978, 0.225, 6.775], [0.877, 1.453, 10.518], [2.813, 1.052, 8.854], [10.318, 6.194, 10.828], [2.145, 2.144, 9.824], [7.237, 4.454, 15.087], [3.816, 5.773, 11.328], [7.043, 8.492, 12.098], [8.029, 9.513, 7.333], [5.922, 7.317, 18.955], [9.557, 1.591, 24.289], [4.309, 9.425, 23.188], [0.81, 7.986, 24.712], [6.058, 1.59, 24.289], [0.636, 3.338, 19.266], [9.557, 6.841, 24.288], [4.349, 9.69, 21.1], [2.559, 8.308, 22.895], [7.806, 9.428, 23.191], [2.558, 6.838, 24.285], [4.333, 4.538, 20.989], [0.804, 5.545, 24.654], [0.808, 4.174, 23.186], [9.495, 5.814, 20.666], [7.803, 5.547, 24.661], [2.648, 0.555, 20.672], [0.75, 4.439, 21.068], [7.809, 2.74, 24.715], [9.614, 9.458, 19.149], [6.058, 3.06, 22.9], [2.587, 9.776, 19.137], [7.809, 7.989, 24.715], [4.307, 7.986, 24.714], [7.806, 4.177, 23.189], [0.647, 6.97, 20.546], [7.622, 8.569, 19.008], [6.036, 0.68, 20.578], [7.734, 1.786, 20.921], [2.558, 3.058, 22.894], [4.306, 2.737, 24.713], [4.27, 8.394, 19.47], [7.803, 0.298, 24.664], [9.546, 0.338, 22.704], [0.336, 3.077, 15.104], [5.841, 9.847, 19.025], [0.81, 2.736, 24.713], [2.553, 0.334, 22.703], [2.632, 5.711, 20.539], [7.92, 7.008, 20.464], [1.076, 1.728, 20.388], [7.845, 3.187, 19.435], [4.252, 1.656, 20.265], [2.664, 7.221, 19.014], [7.734, 9.75, 20.859], [0.808, 9.424, 23.187], [9.556, 8.312, 22.9], [6.053, 0.337, 22.703], [0.804, 0.295, 24.656], [4.308, 4.175, 23.186], [2.554, 5.583, 22.702], [7.808, 4.465, 21.097], [9.478, 1.948, 19.093], [6.058, 6.838, 24.288], [6.052, 5.586, 22.702], [6.049, 5.818, 20.506], [6.345, 4.525, 18.991], [0.799, 9.733, 21.065], [4.308, 0.295, 24.659], [4.321, 7.003, 20.896], [6.059, 8.311, 22.9], [7.518, 9.539, 17.126], [9.545, 5.587, 22.702], [6.15, 0.414, 17.16], [9.52, 0.485, 20.519], [9.557, 3.062, 22.9], [2.558, 1.588, 24.286], [0.975, 8.507, 19.323], [4.307, 5.544, 24.658], [8.682, 7.186, 17.802], [8.109, 3.182, 16.811], [2.36, 4.381, 19.063], [2.346, 9.396, 16.128], [7.443, 8.64, 14.541], [6.732, 5.96, 12.139], [3.537, 0.394, 15.012], [4.401, 3.299, 18.422], [0.914, 3.051, 17.204], [1.461, 4.827, 15.947], [9.482, 4.546, 19.085], [0.715, 9.974, 12.336], [0.348, 7.61, 17.534], [9.643, 7.484, 17.014], [9.528, 7.604, 15.77], [6.241, 0.455, 15.012], [2.645, 8.643, 13.325], [1.598, 7.239, 15.384], [7.671, 3.826, 15.949], [3.377, 10.059, 16.036], [4.316, 9.974, 16.932], [0.946, 3.71, 16.118], [6.501, 1.765, 18.659]]}, "structure_after_r2SCAN": {"cell_angstrom": [10.5, 10.5, 30.0], "elements": "Si O O O O O O Si O Si O O Si O Si Si O O O O O O O Si O Si Si Si O Si O O Si O Si O O O Si Si O O O O O O Si Si O O O O O O Si Si O O O O O Si Si O O O O Si O Si O Si O Hf Hf O Hf Hf Hf O O Hf Hf O O Hf Hf O Hf O O O O O O O Hf O Hf Hf O O O Hf O O O O O O Hf O O Hf O O O Hf O O O Hf O O O Hf O Hf O O O O O O O Hf Hf O Hf Hf O O O O O Sr Sr O Sr O O O O O C O O O Sr C C O C O", "tags": "00010101010100010110011010101001110000010110100111100011001011001011111012222121222122121121212221111221221122111111122222211221112121211221211111111111111111111111", "positions_angstrom": [[4.192, 7.309, 6.407], [10.113, 2.678, 7.083], [5.676, 0.878, 5.285], [4.285, 4.616, 12.234], [7.445, 2.252, 6.79], [4.233, 7.122, 12.302], [2.158, 2.069, 6.561], [6.026, 9.471, 11.322], [2.629, 6.923, 6.179], [0.804, 3.257, 13.464], [1.363, 6.406, 8.507], [10.387, 2.037, 12.928], [7.486, 5.762, 8.741], [6.693, 7.176, 8.628], [5.198, 10.013, 6.104], [8.147, 0.352, 9.9], [8.448, 8.192, 6.54], [7.592, 5.222, 10.208], [8.765, 6.031, 13.199], [10.499, 6.681, 6.14], [5.989, 3.708, 5.417], [3.338, 2.674, 10.819], [2.306, 5.714, 10.876], [3.377, 1.341, 7.357], [1.505, 8.15, 10.676], [1.363, 6.176, 6.879], [0.023, 0.894, 11.773], [5.959, 2.256, 6.167], [4.779, 9.82, 12.347], [1.162, 3.162, 7.243], [6.44, 9.789, 7.125], [4.845, 8.28, 14.582], [1.183, 6.619, 10.098], [9.118, 0.425, 11.188], [8.837, 1.728, 7.387], [5.156, 6.067, 6.047], [8.263, 9.516, 8.943], [6.666, 4.734, 7.787], [5.213, 7.354, 9.245], [10.142, 6.041, 12.46], [4.788, 8.552, 5.5], [4.837, 2.274, 13.107], [4.766, 6.027, 10.061], [4.737, 2.256, 7.267], [6.667, 0.292, 10.587], [1.644, 3.34, 8.798], [6.424, 5.077, 6.193], [5.009, 1.642, 14.574], [5.063, 2.61, 15.881], [2.373, 2.972, 13.23], [0.471, 4.683, 12.855], [8.926, 6.031, 8.057], [8.643, 1.626, 8.995], [3.774, 10.405, 6.773], [3.694, 3.102, 12.322], [4.194, 8.536, 13.175], [4.245, 7.67, 8.004], [7.83, 5.786, 5.692], [5.224, 8.644, 10.175], [1.404, 4.589, 6.556], [0.518, 7.37, 13.019], [1.29, 8.588, 12.234], [8.938, 6.659, 6.547], [8.978, 0.225, 6.775], [0.978, 1.515, 10.643], [2.813, 1.052, 8.854], [10.297, 6.192, 10.823], [2.177, 2.173, 9.808], [6.759, 5.87, 15.192], [3.81, 5.896, 11.352], [7.034, 8.576, 12.182], [8.029, 9.513, 7.333], [6.018, 8.231, 18.644], [9.624, 2.588, 23.935], [4.376, 10.421, 22.834], [0.877, 8.982, 24.358], [6.125, 2.586, 23.935], [0.752, 4.251, 18.983], [9.624, 7.837, 23.934], [4.392, 10.66, 20.741], [2.626, 9.305, 22.541], [7.874, 10.424, 22.837], [2.626, 7.834, 23.931], [4.378, 5.488, 20.664], [0.872, 6.542, 24.3], [0.875, 5.171, 22.832], [9.534, 6.783, 20.269], [7.87, 6.544, 24.307], [2.732, 1.508, 20.315], [0.824, 5.42, 20.717], [7.876, 3.736, 24.361], [9.694, 10.414, 18.844], [6.125, 4.057, 22.546], [2.647, 10.752, 18.771], [7.876, 8.986, 24.361], [4.374, 8.983, 24.36], [7.874, 5.174, 22.835], [0.694, 7.94, 20.189], [7.73, 9.451, 18.879], [6.113, 1.67, 20.252], [7.806, 2.762, 20.552], [2.625, 4.054, 22.54], [4.373, 3.733, 24.359], [4.347, 9.342, 19.083], [7.87, 1.295, 24.31], [9.613, 1.335, 22.35], [0.616, 3.209, 15.117], [5.982, 10.758, 18.792], [0.878, 3.733, 24.359], [2.621, 1.33, 22.349], [2.689, 6.68, 20.188], [7.906, 7.956, 20.346], [1.117, 2.686, 20.165], [7.924, 4.13, 19.047], [4.334, 2.609, 19.837], [2.721, 8.174, 18.674], [7.834, 10.729, 20.587], [0.876, 10.421, 22.833], [9.624, 9.309, 22.546], [6.12, 1.334, 22.349], [0.872, 1.292, 24.302], [4.375, 5.172, 22.832], [2.622, 6.58, 22.348], [7.886, 5.41, 20.712], [9.578, 2.881, 18.729], [6.125, 7.834, 23.934], [6.119, 6.583, 22.348], [6.076, 6.726, 20.157], [6.356, 5.402, 18.634], [0.903, 10.688, 20.71], [4.376, 1.292, 24.305], [4.376, 7.956, 20.527], [6.126, 9.307, 22.546], [7.647, 10.174, 16.929], [9.613, 6.584, 22.348], [6.305, 1.101, 16.911], [9.628, 1.461, 20.179], [9.625, 4.059, 22.546], [2.625, 2.585, 23.932], [1.055, 9.47, 18.968], [4.375, 6.541, 24.304], [8.916, 7.879, 18.008], [8.198, 4.532, 16.419], [2.432, 5.366, 18.693], [2.537, 9.702, 16.062], [7.236, 8.91, 14.653], [6.777, 6.076, 12.102], [3.674, 0.643, 14.841], [4.42, 4.146, 17.903], [1.447, 3.453, 17.133], [1.876, 5.021, 15.586], [9.606, 5.431, 18.734], [0.618, 10.03, 12.4], [0.41, 8.429, 17.221], [9.688, 8.036, 16.972], [9.348, 7.791, 15.798], [6.346, 0.771, 14.811], [2.567, 8.726, 13.235], [1.752, 7.512, 15.362], [7.498, 5.219, 15.8], [3.552, 10.374, 15.907], [4.516, 10.379, 16.794], [1.35, 3.947, 15.958], [6.657, 2.643, 18.225]]}, "run_times": ["melt and quench of 2 cells with the learned potential PET-MAD, 64 runs (164 atoms): 3,120 to 6,365 s each on 4 vCPUs (AMD EPYC, Intel Xeon).", "r²SCAN relaxation, 126 runs (164 atoms): 110 to 1,113 s each on 16 vCPUs (AMD EPYC, Intel Xeon).", "HSE06 single point, 4 runs (164 atoms): 417 to 576 s each on 16 vCPUs (AMD EPYC)."]}